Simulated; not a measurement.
{"formula": "Ba3FeIr2O9", "space_group": "P6_3/mmc", "property": "band gap", "method": {"name": "HSE06, without phonons or spin–orbit coupling", "program": "dft", "known_error": "In our tests HSE06 and r²SCAN disagreed on which magnets are half-metals, as on Co₂MnSi and Co₂FeSi, and we have no test of one spin's gap against measurement."}, "notes": ["HSE06 exaggerates a metal's splitting of the spins, and can make a half-metal of one that really has no such gap, or no moments.", "The calculation keeps the crystal's symmetry, so it could miss a gap that needs orbitals or charges to order, or atoms to pair.", "Spin–orbit coupling, which is left out, can open a gap in a partly filled 4d or 5d shell.", "An atomic sphere holds only a third to three quarters of a 4d or 5d ion's spin.", "The remaining notes are on the crystal's structure and ground state.", "The magnetic orders were compared without spin–orbit coupling, which is strong on Ir, and can change which is lowest.", "r²SCAN+U can choose the wrong magnetic order, or give one to a crystal that really has none."], "caution": "The crystal's structure or ground state is in some doubt; see the notes after the results.", "values": {"band_gap_eV": 0.0, "gap_of_one_spin_eV": 4.05, "sizes_of_the_largest_moments_within_atomic_spheres_μB": {"Fe": 3.99, "Ir": 0.74, "O": 0.21}}, "structure": {"cell": {"a": 5.74, "c": 14.268}, "sites": [["Ba", "2b", 0, 0, 0.25], ["Ba", "4f", "1/3", "2/3", 0.0871], ["Fe", "2a", 0, 0, 0], ["Ir", "4f", "1/3", "2/3", 0.6563], ["O", "6h", 0.514, 0.028, 0.25], ["O", "12k", 0.1681, 0.3362, 0.58]], "relaxed_in": "r²SCAN+U (U = 2.5 eV on Fe)", "starting_structure": "a guess, made by putting other elements into another crystal's structure, and relaxing or resizing it with learned potentials"}, "ground_state": {"method": "r²SCAN+U", "program": "dft", "energy_above_hull_meV_per_atom": 0, "band_gap_eV": 0.0, "band_gap_with_spin_orbit_eV": 0.0, "magnetic_order": "ferromagnetic"}, "notes_on_the_results": {"notes": ["It is a half-metal in HSE06: the majority spin has a gap of 4.05 eV, with the Fermi level about 0.8 eV above the gap's lower edge.", "In r²SCAN+U it is a half-metal too.", "The remaining notes are on the crystal's structure and ground state.", "The Ir ions lie on a symmetry axis and, by a rough count from the net moment, may have their d level partly filled. Uniform strains that split it led to no clearly lower state, but no run started from a Jahn–Teller distortion that alternates from ion to ion. So r²SCAN+U could have missed a gap that needs such a distortion, or an order of the orbitals or charges.", "The crystal comes out as a metal with its U, which suits insulators: a U favours moments, and an order of charges or orbitals that would open a gap can be missed.", "Spin–orbit coupling takes the ground state's density of states at the Fermi level from 0.23 to 0.32 per eV per atom."]}, "run_times": {"this_property": ["HSE06 single point with band energies, 2 runs (30 atoms, 50 k-points, bands at 9 k-points, spin-polarised): 1.8 to 2.6 min each on 32 vCPUs (AMD EPYC).", "PBEsol+U single point, 4 runs (30 atoms, 9 k-points, spin-polarised): 12 to 24 s each on 4 vCPUs (AMD EPYC), summing to 74 s.", "PBEsol+U search for the lowest filling of the orbitals (30 atoms, 9 k-points, spin-polarised, light settings): 6.3 min on 4 vCPUs (AMD EPYC).", "Together these used 2.8 vCPU-hours."]}}